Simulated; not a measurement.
{"material": "amorphous SiO₂/largely crystalline HfO₂ with an oxide layer of 50% V and 50% Zr", "family": "dipole layers between amorphous silica and largely crystalline hafnia", "design": {"dopant": "V", "codopant": "Zr", "share": 50}, "added_cations_1e14_per_cm2": {"V": 3.63, "Zr": 3.63}, "method": "Learned potentials made this structure. NEP89 quenched the two films, and PET-MAD relaxed them, and then, with every mass set to 25 u, melted the middle of the stack at 5000 K, held it at 3200 K for 4.5 ps, cooled it to 1400 K in 9 ps and then to 100 K, and relaxed it. r²SCAN at 500 eV (PAW, Γ point, dipole correction) then relaxed it for up to 12 steps, towards 0.12 eV/Å. Atoms tagged 0 stayed where the potentials put them, and those tagged 2 moved as one body. The undoped stacks' and crystalline oxides' values were calculated beforehand in the DFT code, with the same PAW files. A threshold shift is the vacuum step of a blank, which is the same stack with a layer of HfO₂, less this stack's.", "check_against_measurements": "This method missed its check: for six elements, differences between mean shifts were 0.32 V off, where 0.25 was allowed and predicting no change gives 0.44. That supports a large change's direction, and not its size. The other quantities are unchecked. No measured shift was compared for V. No measured shift was compared for Zr.", "limits": "There is no silicon channel, gate metal or fixed charge, and the layer was put at the interface by hand. The potentials have no explicit long-range electrostatics. PET-MAD's energies favour large dipoles more than r²SCAN's do, so it probably exaggerates differences between layers. The slab's free faces can set its gap. The melt's height is fixed by an assumed volume for each oxide, which the added thickness mostly repeats.", "note": "This is one small glass. Its step scatters from glass to glass by 0.6 to 1.2 V, depending on the layer, so only the mean of many is a prediction. A state's shares are as the DFT code divides it among the atoms, and another division would give other shares.", "zero_of_the_shifts": "The blank only adds HfO₂ to HfO₂, which should shift nothing, yet its vacuum step lies 0.26 ± 0.05 V from that of the stack with no layer, for an unknown cause. So the zero of these shifts is unsure by about that much, and those from the blank were mostly more negative than the measured ones. This layer's mean shift is negative from the blank and positive from the stack with no layer, so the calculation doesn't show which way it moves a threshold.", "threshold_shift_of_all_cells_V": {"mean": -0.211, "standard_error": 0.069, "cells": 127, "mean_from_the_stack_with_no_layer": 0.052}, "r2SCAN": {"vacuum_step_hafnia_less_silica_eV": -1.847, "slab_gap_eV": 2.248, "highest_filled_state_shares": {"O": 0.95, "Si": 0.03, "Hf": 0.01, "V": 0.0, "Zr": 0.01}, "lowest_empty_state_shares": {"O": 0.27, "Si": 0.01, "Hf": 0.02, "V": 0.7, "Zr": 0.01}, "threshold_shift_V": 0.849, "largest_force_left_eV_per_angstrom": 0.114, "dopants": {"V": {"effective_coordination_number": 3.91, "oxygen_bond_angstrom": 1.718, "share_of_its_oxygens_on_Si": 0.07, "share_of_its_oxygens_on_Hf": 0.6}, "Zr": {"effective_coordination_number": 4.36, "oxygen_bond_angstrom": 2.014, "share_of_its_oxygens_on_Si": 0.25, "share_of_its_oxygens_on_Hf": 0.38}}, "Si_O_Si_bridges": 45, "oxygens_on_one_Si": 6, "O_O_bonds": 0}, "structure_from_the_learned_potentials": {"cell_angstrom": [10.5, 10.5, 30.0], "elements": "O O Si Si Si Si O Si O O O Si O O O O O O O O Si Si Si Si O O O O O O O Si O O O O O O Si O Si O O O Si Si Si Si O O Si Si Si O O O Si O O O O O O Si Si Si O O O O O O Hf O O O Hf O Hf O O Hf Hf O Hf O O O O Hf O Hf Hf O O O O O O O O O O O O O O O O Hf O O Hf Hf O Hf O O O O Hf Hf Hf O Hf Hf Hf Hf O O O O O O Hf O O O O Hf Hf O O Hf O O O V O O O O Zr O V O O O V O Zr O Zr O O O Zr O V O", "tags": "01000011111001110101001001000010001001101101101111101111101100010011000011211122222122212221112211222121211111121222211212121221121122211211212111111111111111111111111111", "positions_angstrom": [[1.488, 1.186, 7.109], [3.905, 1.485, 10.109], [5.208, 3.607, 6.453], [2.001, 6.512, 8.674], [0.108, 1.765, 7.803], [2.524, 10.424, 6.883], [0.534, 3.793, 11.079], [10.0, 1.346, 13.639], [3.49, 3.449, 11.745], [4.024, 1.108, 12.822], [7.115, 2.08, 12.006], [10.142, 4.735, 8.103], [2.964, 9.984, 8.402], [9.794, 8.375, 9.971], [4.768, 9.55, 10.36], [9.949, 2.738, 14.544], [0.076, 7.246, 5.309], [7.13, 8.32, 10.714], [6.92, 10.474, 6.322], [8.415, 6.744, 16.651], [5.449, 0.636, 6.655], [6.545, 5.991, 6.595], [4.416, 4.754, 11.764], [3.738, 6.014, 6.318], [5.057, 3.62, 8.069], [6.688, 3.784, 10.014], [7.717, 6.801, 5.839], [5.443, 2.107, 5.976], [2.614, 6.814, 5.485], [1.752, 9.341, 5.951], [1.806, 7.249, 10.124], [5.653, 4.68, 9.133], [9.348, 0.839, 7.294], [1.266, 7.563, 7.678], [8.417, 0.005, 10.922], [9.539, 5.99, 7.283], [3.376, 6.123, 7.903], [5.243, 7.835, 12.405], [9.74, 4.764, 10.946], [9.103, 8.836, 6.424], [5.829, 8.966, 11.453], [0.19, 1.717, 9.425], [10.342, 3.314, 7.323], [9.932, 1.769, 12.072], [7.071, 3.636, 11.58], [9.23, 7.217, 6.239], [3.363, 1.866, 11.585], [7.704, 0.598, 12.258], [4.612, 5.285, 10.22], [9.21, 4.576, 9.413], [0.502, 2.185, 10.95], [4.172, 0.146, 9.28], [4.097, 7.204, 13.364], [8.498, 4.328, 11.885], [10.198, 6.235, 11.362], [0.553, 8.56, 12.216], [0.398, 7.63, 10.93], [7.96, 9.428, 8.519], [1.815, 1.463, 11.49], [8.604, 0.491, 13.619], [6.523, 4.466, 6.027], [3.907, 4.44, 5.89], [3.986, 0.092, 6.136], [8.368, 9.139, 10.041], [1.427, 7.761, 6.061], [8.323, 10.082, 7.092], [5.878, 4.384, 12.393], [3.644, 5.824, 12.654], [5.176, 6.732, 6.128], [1.083, 5.178, 8.714], [6.45, 5.825, 8.245], [5.37, 0.556, 8.275], [5.588, 4.482, 18.919], [3.78, 5.417, 19.106], [7.457, 4.26, 22.868], [2.265, 8.159, 20.736], [5.694, 9.586, 18.976], [0.281, 0.064, 19.23], [7.457, 8.041, 24.247], [0.462, 6.794, 22.666], [3.957, 4.266, 22.878], [5.708, 5.377, 23.152], [3.955, 8.044, 24.253], [9.229, 5.694, 20.968], [5.707, 0.133, 23.16], [0.457, 4.265, 22.878], [9.207, 1.495, 24.64], [5.667, 5.667, 20.96], [2.206, 1.5, 24.647], [3.957, 2.796, 24.271], [5.707, 1.497, 24.638], [0.503, 6.941, 20.442], [7.391, 6.788, 20.575], [3.373, 2.76, 18.537], [2.207, 9.192, 24.684], [2.207, 3.945, 24.691], [7.707, 10.317, 19.333], [2.166, 0.477, 17.428], [9.203, 3.94, 24.689], [0.46, 9.519, 22.868], [3.949, 1.547, 22.684], [4.077, 9.688, 15.454], [2.206, 6.75, 24.631], [0.489, 2.942, 19.09], [7.456, 1.542, 22.682], [2.309, 2.905, 20.905], [1.985, 7.885, 16.133], [5.608, 8.188, 20.621], [3.874, 8.253, 18.555], [3.985, 7.975, 16.385], [3.94, 0.096, 19.33], [3.945, 6.795, 22.667], [7.516, 1.564, 20.556], [0.459, 8.042, 24.252], [5.709, 9.188, 24.679], [2.207, 0.138, 23.165], [7.457, 9.515, 22.861], [6.052, 8.759, 16.883], [7.474, 5.233, 19.183], [3.955, 9.519, 22.868], [2.175, 9.569, 19.258], [0.457, 2.795, 24.272], [4.005, 1.679, 20.553], [9.208, 6.745, 24.619], [0.415, 1.646, 20.636], [9.207, 5.376, 23.151], [2.207, 5.382, 23.156], [3.976, 7.016, 20.492], [5.771, 0.457, 21.0], [5.71, 3.942, 24.69], [9.188, 2.947, 20.947], [2.114, 0.374, 20.973], [5.705, 6.748, 24.618], [0.459, 1.547, 22.685], [7.457, 2.793, 24.268], [2.106, 5.624, 21.003], [9.3, 9.089, 17.651], [9.206, 9.186, 24.677], [2.886, 8.235, 13.427], [9.238, 4.113, 19.331], [9.208, 0.132, 23.161], [6.577, 1.457, 15.13], [7.455, 6.789, 22.664], [2.08, 4.238, 19.463], [4.625, 6.899, 14.862], [5.629, 6.238, 17.385], [9.269, 8.196, 20.4], [2.704, 1.991, 17.057], [0.228, 5.428, 15.737], [0.408, 5.459, 18.986], [7.233, 7.878, 18.868], [7.983, 2.497, 18.819], [6.993, 2.082, 16.986], [5.924, 0.795, 17.896], [6.935, 7.295, 17.266], [5.854, 3.591, 17.214], [5.61, 2.918, 20.231], [3.786, 1.928, 15.781], [9.286, 9.556, 19.239], [10.145, 8.319, 15.068], [0.014, 7.418, 16.706], [9.203, 3.68, 17.036], [1.179, 8.995, 14.044], [6.361, 10.151, 12.516], [0.757, 0.472, 14.115], [9.228, 0.435, 21.091], [4.906, 0.679, 14.527], [1.427, 3.114, 16.542], [10.423, 3.79, 15.9], [0.847, 8.016, 18.661]]}, "structure_after_r2SCAN": {"cell_angstrom": [10.5, 10.5, 30.0], "elements": "O O Si Si Si Si O Si O O O Si O O O O O O O O Si Si Si Si O O O O O O O Si O O O O O O Si O Si O O O Si Si Si Si O O Si Si Si O O O Si O O O O O O Si Si Si O O O O O O Hf O O O Hf O Hf O O Hf Hf O Hf O O O O Hf O Hf Hf O O O O O O O O O O O O O O O O Hf O O Hf Hf O Hf O O O O Hf Hf Hf O Hf Hf Hf Hf O O O O O O Hf O O O O Hf Hf O O Hf O O O V O O O O Zr O V O O O V O Zr O Zr O O O Zr O V O", "tags": "01000011111001110101001001000010001001101101101111101111101100010011000011211122222122212221112211222121211111121222211212121221121122211211212111111111111111111111111111", "positions_angstrom": [[1.488, 1.186, 7.109], [3.902, 1.477, 10.114], [5.208, 3.607, 6.453], [2.001, 6.512, 8.674], [0.108, 1.765, 7.803], [2.524, 10.424, 6.883], [0.467, 3.725, 11.112], [9.905, 1.231, 13.596], [3.423, 3.422, 11.722], [3.944, 1.077, 12.81], [7.014, 2.036, 12.0], [10.142, 4.735, 8.103], [2.964, 9.984, 8.402], [9.752, 8.343, 10.006], [4.73, 9.514, 10.336], [9.823, 2.648, 14.457], [0.076, 7.246, 5.309], [7.081, 8.254, 10.667], [6.92, 10.474, 6.322], [8.136, 6.588, 16.538], [5.449, 0.636, 6.655], [6.545, 5.991, 6.595], [4.351, 4.724, 11.732], [3.738, 6.014, 6.318], [5.057, 3.62, 8.069], [6.67, 3.774, 10.018], [7.717, 6.801, 5.839], [5.443, 2.107, 5.976], [2.614, 6.814, 5.485], [1.752, 9.341, 5.951], [1.772, 7.235, 10.132], [5.653, 4.68, 9.133], [9.348, 0.839, 7.294], [1.266, 7.563, 7.678], [8.304, -0.043, 10.932], [9.539, 5.99, 7.283], [3.376, 6.123, 7.903], [5.207, 7.724, 12.324], [9.688, 4.711, 10.95], [9.103, 8.836, 6.424], [5.78, 8.888, 11.404], [0.154, 1.686, 9.418], [10.342, 3.314, 7.323], [9.878, 1.643, 12.033], [7.007, 3.599, 11.588], [9.23, 7.217, 6.239], [3.306, 1.841, 11.565], [7.572, 0.544, 12.257], [4.585, 5.267, 10.204], [9.197, 4.56, 9.405], [0.45, 2.124, 10.944], [4.172, 0.146, 9.28], [4.017, 7.168, 13.269], [8.446, 4.269, 11.895], [10.168, 6.172, 11.364], [0.504, 8.466, 12.258], [0.357, 7.574, 10.94], [7.96, 9.428, 8.519], [1.773, 1.412, 11.467], [8.483, 0.435, 13.608], [6.523, 4.466, 6.027], [3.907, 4.44, 5.89], [3.986, 0.092, 6.136], [8.324, 9.1, 10.038], [1.427, 7.761, 6.061], [8.323, 10.082, 7.092], [5.804, 4.355, 12.386], [3.526, 5.793, 12.58], [5.176, 6.732, 6.128], [1.083, 5.178, 8.714], [6.45, 5.825, 8.245], [5.37, 0.556, 8.275], [5.282, 4.316, 18.788], [3.468, 5.232, 18.983], [7.141, 4.106, 22.74], [1.96, 7.991, 20.61], [5.385, 9.42, 18.819], [-0.028, -0.121, 19.122], [7.142, 7.887, 24.119], [0.146, 6.64, 22.537], [3.641, 4.112, 22.749], [5.392, 5.222, 23.023], [3.639, 7.89, 24.125], [8.915, 5.53, 20.841], [5.392, -0.022, 23.032], [0.141, 4.111, 22.749], [8.891, 1.341, 24.512], [5.359, 5.498, 20.827], [1.89, 1.346, 24.519], [3.641, 2.642, 24.143], [5.391, 1.343, 24.509], [0.21, 6.765, 20.295], [7.08, 6.614, 20.443], [3.097, 2.556, 18.436], [1.891, 9.038, 24.556], [1.891, 3.79, 24.562], [7.364, 10.15, 19.247], [1.848, 0.318, 17.316], [8.888, 3.786, 24.561], [0.144, 9.365, 22.739], [3.634, 1.392, 22.556], [3.713, 9.561, 15.521], [1.89, 6.595, 24.502], [0.164, 2.76, 18.987], [7.14, 1.388, 22.554], [2.003, 2.738, 20.779], [1.732, 7.669, 15.932], [5.294, 8.016, 20.487], [3.571, 8.078, 18.422], [3.707, 7.78, 16.293], [3.643, -0.079, 19.193], [3.629, 6.641, 22.539], [7.179, 1.414, 20.437], [0.143, 7.888, 24.124], [5.393, 9.034, 24.551], [1.891, -0.016, 23.037], [7.141, 9.361, 22.733], [5.795, 8.588, 16.741], [7.168, 5.07, 19.044], [3.639, 9.365, 22.739], [1.87, 9.397, 19.126], [0.141, 2.641, 24.144], [3.697, 1.505, 20.421], [8.892, 6.591, 24.491], [0.101, 1.468, 20.513], [8.891, 5.222, 23.023], [1.891, 5.228, 23.028], [3.669, 6.848, 20.364], [5.444, 0.302, 20.889], [5.394, 3.788, 24.562], [8.857, 2.781, 20.837], [1.812, 0.206, 20.838], [5.389, 6.594, 24.49], [0.143, 1.393, 22.556], [7.141, 2.639, 24.14], [1.791, 5.45, 20.868], [8.989, 8.912, 17.587], [8.89, 9.031, 24.549], [2.879, 8.278, 13.337], [8.929, 3.941, 19.224], [8.893, -0.022, 23.032], [6.332, 1.27, 15.027], [7.139, 6.634, 22.535], [1.769, 4.055, 19.333], [4.52, 6.825, 14.768], [5.311, 6.081, 17.29], [8.975, 8.023, 20.271], [2.421, 1.827, 16.953], [-0.053, 5.316, 15.636], [0.094, 5.271, 18.871], [6.931, 7.703, 18.738], [7.687, 2.323, 18.699], [6.731, 1.946, 16.867], [5.653, 0.622, 17.737], [6.64, 7.119, 17.137], [5.56, 3.426, 17.088], [5.315, 2.745, 20.099], [3.516, 1.757, 15.695], [8.952, 9.407, 19.161], [9.932, 8.29, 14.983], [-0.294, 7.287, 16.557], [8.909, 3.511, 16.904], [1.115, 8.894, 14.08], [6.253, 10.066, 12.5], [0.646, 0.371, 14.129], [8.91, 0.257, 20.957], [4.67, 0.457, 14.504], [1.182, 3.042, 16.52], [10.18, 3.677, 15.827], [0.596, 7.816, 18.502]]}, "run_times": ["melt and quench of 2 cells with the learned potential PET-MAD, 64 runs (170 atoms): 2,926 to 6,431 s each on 4 vCPUs (AMD EPYC, Intel Xeon).", "r²SCAN relaxation, 128 runs (170 atoms): 110 to 1,240 s each on 16 vCPUs (AMD EPYC, Intel Xeon).", "HSE06 single point, 3 runs (170 atoms): 637 to 2,384 s each on 16 vCPUs (AMD EPYC, Intel Xeon)."]}